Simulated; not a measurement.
{"formula": "LuMoO4Cl", "space_group": "P-1", "property": "spin–orbit splittings at the band edges", "method": {"name": "r²SCAN with spin–orbit coupling", "program": "dft", "known_error": "In our tests on 11 semiconductors with no atom heavier than tellurium, r²SCAN's split-off energies were typically 5% under the measured ones (in Carrier and Wei, arXiv:cond-mat/0403409), while its gaps are usually too narrow, and its spin splittings have had only one test against measurement (Sakano et al., arXiv:1205.3005)."}, "notes": ["The bands, and so the gap, were made self-consistent with spin–orbit coupling, with no atom moved.", "The crystal has an inversion, which with time reversal keeps every level twofold, so no band's spins are split.", "r²SCAN puts lutetium's filled 4f level too high, so it may form the valence top here or mix into it, where a real crystal's doesn't.", "Coordinates of k are in the reciprocal axes of the conventional cell.", "The remaining notes are on the crystal's structure and ground state.", "In a wide-gap oxide of Ti, V, Nb, Ta, Mo or W, the gap in r²SCAN is typically 0 to 15% below the measured edge of absorption, by our tests."], "values": {"r²SCAN_gap_without_the_coupling_eV": 3.23, "r²SCAN_gap_with_the_coupling_eV": 3.22, "valence_top_at": "zone-boundary point k = (0, 0.5, 0)", "conduction_bottom_at": "zone-boundary point k = (0, 0, 0.5)", "valence_spin_splitting_meV": 0, "valence_spin_splitting_coefficient_α_eV_Å": 0, "conduction_spin_splitting_meV": 0, "conduction_spin_splitting_coefficient_α_eV_Å": 0}, "structure": {"cell": {"a": 5.879, "b": 6.468, "c": 6.848, "alpha": 73.78, "beta": 77.56, "gamma": 70.9}, "sites": [["Lu", "2i", 0.2414, 0.2, 0.3693], ["Mo", "2i", 0.3799, 0.3554, 0.7667], ["O", "2i", 0.0941, 0.5207, 0.6954], ["O", "2i", 0.3537, 0.2483, 0.0318], ["O", "2i", 0.4206, 0.4774, 0.3011], ["O", "2i", 0.4789, 0.1325, 0.6281], ["Cl", "2i", 0.007, 0.0282, 0.7297]], "relaxed_in": "r²SCAN", "starting_structure": "a calculated one from the Materials Project"}, "ground_state": {"method": "r²SCAN", "program": "dft", "energy_above_hull_meV_per_atom": 0, "magnetic_order": "none"}, "notes_on_the_results": {"notes": ["Without the coupling, neither edge is a threefold level that lies clear of the other bands, so no split-off energy is given."]}, "run_times": {"this_property": ["r²SCAN+SOC single point with band energies (14 atoms, 48 k-points, with a search for the band edges over many further k-points): 17 s on 16 vCPUs (AMD EPYC)."]}}